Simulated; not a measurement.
{"what": "the N 1s XPS line, atom by atom", "series": ["the N 1s line in this stack, by the atom's bonds and depth, with typical atoms of the commonest and the most unlike bondings"], "stack": "nitrided SiO₂ on the polar faces of 4H-SiC", "model": "The clean cell has 283 atoms and is 11.1 × 11.1 Å in the plane. It repeats 15 Å of 4H-SiC and 12 Å of amorphous SiO₂, with no vacuum. In the plane the 4H-SiC has r²SCAN's lattice constant (a = 3.078 Å). The film is one small, fully bonded network of about 2.3 g/cm³, which stands in for the glass. It has five N atoms near interface 1, but its band edges and permittivity are taken as the pure oxide's. Interface 1 has six Si–O and five Si–N bonds to the film, with one C adatom on three Si. Interface 2 has three C–Si and three C–O bonds to the film, with eight threefold N atoms in place of C. The cell is one of 48 networks that were annealed by switching bonds under a model of springs, with three H atoms on chosen sorts of site. The learned potential PET-MAD relaxed the lowest, and r²SCAN chose among eight for a low energy, a clean gap, a small field in the channel and a usual density. The cell was aged until 47 anneals and pushes with PET-MAD proposed nothing that r²SCAN put 0.01 eV lower. r²SCAN then relaxed its atoms and its period. A real interface has many local structures, and this is only one.", "method": "XPS binding energies by ΔSCF in VASP 6.6.1, with plane waves to 420 eV and PAW potentials, in the screened hybrid HSE06, the meta-GGA r²SCAN and the GGA PBEsol, each self-consistent. A binding energy is the total energy with one core electron taken from one atom, less the ground state's, with the atoms held. The valence electrons relax about the hole. The hole is spherical and has no spin, and the other core electrons are frozen, so there are no multiplets, spin–orbit splittings, satellites or widths. The structures were relaxed beforehand in our DFT code's HSE06. The runs have the one k-point (¼, ¼, ¼). The electron leaves the cell, and the hole's periodic images are removed by this study's own solution of Komsa and Pasquarello's model, with the layers' calculated optical permittivities. That leaves a lone hole at its nearest interface, with the thick layer on each side going on for ever, and with any layer of under 8.5 Å between them as it is. No layer has free carriers. The PAW files are C, H, N, O and Si_GW. VASP's warning from BRMIX comes once, as a charged cell's run starts from neutral atoms' densities, and is harmless there. Where mixing didn't settle, a run went on by direct minimisation, and any error from FEXCP is that first try's.", "known_errors": "Against measurements, this study's HSE06 values (r²SCAN's at metals) were off on average by 0.32 eV (28.4%) in 55 shifts of atoms at interfaces or defects (with the right sign in 50 of the 51 of 0.3 eV or more), 0.33 eV (12.1%) in 16 shifts between layers (with the right sign in 16 of the 16 of 0.3 eV or more) and 0.42 eV (42% of a typical shift of 1 eV) in 38 lines counted from another element's or from a metal's Fermi level. Our marks are 25% with nine right signs in ten for each of the first two groups, and 0.5 eV for the third. By those, the first misses. Without GeO₂'s values, whose miss led us to change Ge's PAW file, the first group was 0.29 eV (26.6%) off, and the first misses. 49 more measured values have no calculated one. A measured peak's assignment to a bonding is itself often inferred, and some were measured on another shell, as Ga's and Ge's 3d. As a test of the frozen core, HSE06's shifts between gas molecules were set against all-electron ΔSCF in PySCF: N 1s was, on average over 5 shifts, 0.07 eV (2%) off. In r²SCAN, a cell of twice the area moved six shifts in three clean stacks by up to 0.04 eV (4% of a shift of 1 eV), and a 4 × 4 mesh of k-points by up to 0.01. A shift between two layers includes this model's interface dipole. Its error can only be judged from the band offsets, which have the functional's own error too.", "conventions": "Each binding energy is calculated as a difference from the same line in a gas, and put on an absolute scale by the measured N 1s at 405.56 eV in NH₃ (as given in Huang, J. Chem. Theory Comput., 20, 7990, 2024). A shift uses no measured value. The valence edge of 4H-SiC is its bulk's, at the layer's middle in the clean stack, in each functional's own bands, and a crystal's includes spin–orbit coupling. Its distance from this cell's last filled level is our DFT code's, with r²SCAN's for PBEsol. A measurement from the Fermi level is higher by that level's height over the edge. An IAO charge is an atom's charge in our DFT code's intrinsic atomic orbitals, in HSE06, without the hole. Atoms keep their numbers in the clean stack. A depth counts from the plane that divides two layers, which an interface's own atoms can lie on either side of. Interface 1 is the Si face, (0001), of 4H-SiC under nitrided SiO₂. Interface 2 is the C face, (000-1), of 4H-SiC under nitrided SiO₂.", "atoms_with_a_hole": [{"atom": "N186", "place": "1.0 Å into the amorphous SiO₂ from interface 1", "bonds_angstrom": {"Si210": 1.721, "Si205": 1.731, "Si179": 1.732}, "bond_angles_degrees": [112, 113, 127], "iao_charge": -1.13, "N 1s binding energy from the valence edge of 4H-SiC, eV": {"HSE06": 396.03, "r²SCAN": 396.41, "PBEsol": 396.75}}, {"atom": "N9", "place": "1.0 Å into the 4H-SiC from interface 2", "bonds_angstrom": {"Si23": 1.775, "Si22": 1.795, "Si25": 1.82}, "bond_angles_degrees": [113, 114, 116], "iao_charge": -1.03, "N 1s binding energy from the valence edge of 4H-SiC, eV": {"HSE06": 396.3, "r²SCAN": 396.66, "PBEsol": 397.0}}], "median minutes for one hole on 32 CPUs, with each functional starting from the last one's orbitals": {"PBEsol": 2.5, "r²SCAN": 3.5, "HSE06": 16.7}, "run_times": ["single points of the ground state in VASP, in PBEsol, then r²SCAN, then HSE06 (283 atoms): 2,586 s on 32 vCPUs (AMD EPYC).", "single points with a core hole in VASP, in PBEsol, then r²SCAN, then HSE06, 2 runs (283 atoms): 1,353 to 1,373 s each on 32 vCPUs (AMD EPYC)."]}